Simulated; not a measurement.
{"formula": "Li2EuGeS4", "space_group": "I-42m", "property": "relaxed structure and ground state", "method": {"name": "vdW-DF3-opt2", "program": "VASP 6.6.1", "in_general": "The crystal is relaxed with density functional theory in VASP, a plane-wave PAW code, using vdW-DF3-opt2, a nonlocal van der Waals functional, with spin. DFT starts from a learned potential's guess (PET-MAD or PET-OMat) where that lies near the starting structure, and from the starting structure too where the guess goes far. A few collinear magnetic orders are tried wherever a moment survives, and the relaxation keeps the starting symmetry unless such an order lowers it. All this is at 0 K, for perfectly ordered crystals, without zero-point energy, spin–orbit coupling or a Hubbard U. VASP gives the energies, forces and stresses, and our own optimiser moves the atoms and the cell, with the stress corrected for the finite cutoff.", "caveats": ["The ground state's runs didn't search the filling of the open d or f shell, so a state of lower energy, perhaps with a gap, may have been missed."]}, "caution": "Some of these results are doubtful; see the notes after them.", "structure": {"cell": {"a": 6.512, "c": 7.563}, "sites": [["Li", "4d", 0, 0.5, 0.25], ["Eu", "2a", 0, 0, 0], ["Ge", "2b", 0, 0, 0.5], ["S", "8i", 0.2004, 0.2004, 0.3325]], "relaxed_in": "vdW-DF3-opt2", "starting_structure": "a measured one from the Crystallography Open Database", "before_relaxation": {"space_group": "I-42m", "cell": {"a": 6.545, "c": 7.696}, "sites": [["Li", "4d", 0, 0.5, 0.25], ["Eu", "2a", 0, 0, 0], ["Ge", "2b", 0, 0, 0.5], ["S", "8i", 0.1964, 0.1964, 0.3364]]}}, "values": {"volume_Å3_per_atom": 20.04, "density_g_per_cm3": 3.8, "formation_energy_eV_per_atom": -1.312, "band_gap_eV": 0.0, "magnetic_order": "ferromagnetic", "net_spin_moment_μB_per_formula_unit": 6.99, "largest_atomic_spin_moment_μB": 6.78}, "measured": ["Measured at an unlisted temperature: a = 6.545 Å and c = 7.696 Å (Aitken et al., Chemistry of Materials, 2001; COD 4000111). The relaxed volume is 2.7% smaller. In the measured cell, the relaxed fractional coordinates put every atom within 0.05 Å of its measured place."], "notes_on_the_results": {"notes": ["Relaxed Li₂EuGeS₄: space group I-42m, 8 atoms in the primitive cell, 20.04 Å³ per atom, 3.80 g/cm³", "Neighbours: Li has 4 S at 2.43 Å [LiS₄, with angles of 94 and 150°]. Eu has 8 S (4 at 3.04 and 4 at 3.12 Å) [EuS₈ triangular dodecahedron]. Ge has 4 S at 2.24 Å [GeS₄ tetrahedron]. S has 1 Ge at 2.24 Å, 2 Li at 2.43 Å and 2 Eu at 3.04 and 3.12 Å. The shortest Li–Eu distance is 3.76 Å, Li–Ge 3.76 Å, Li–Li 3.78 Å and Eu–Ge 3.78 Å.", "Formation energy: −1.312 eV per atom, from bcc Li (space group Im-3m), bcc Eu (space group Im-3m, antiferromagnetic in vdW-DF3-opt2), Ge (space group Fd-3m) and orthorhombic S₈ (space group Fddd).", "Magnetism: undecided, since the lowest states are too close to rank with confidence. One has opposed spins and no net moment, and the results here are for another, which is ferromagnetic, with a net moment of 6.99 μB per formula unit (μ₀M = 0.508 T). The pairs that S bridges at over 140° are Eu–S–Eu at 5.96 Å (151°). The moments within atomic spheres, whose radii are about 0.4 of each atom's shortest bond and so grow with it, are Eu 6.78 μB.", "No state is clearly lower than this one, of those found from four collinear starts. On the structure relaxed from parallel spins, rougher runs with fewer k-points give the states these energies in meV per Eu, by the share of Eu–Eu pairs that are opposed: half at 5.96 Å and half at 6.51 Å, −1.4; half at 5.96 Å and all at 6.51 Å, −0.8; all at 5.96 Å and none at 6.51 Å, −0.1; parallel, 0. With the full k-points, and relaxed only where that promised a gain, the best other state lies 1.5 meV per Eu lower. That is within these runs' error, and here parallel spins are shown.", "Band gap (vdW-DF3-opt2): none, as the valence and conduction bands overlap, by at least 0.04 eV. The density of states at the Fermi level, averaged over about 0.1 eV, is 0.10 per eV per atom. Its spin polarisation is 78%, in favour of the majority spin. It isn't a half-metal: the majority spin has a gap of 0.10 eV, but the Fermi level lies 0.05 eV above it. But vdW-DF3-opt2 puts europium's filled 4f states too high, which often closes a gap, and makes what is said of the two spins unreliable. The electrons here nearly fill whole bands, so the real crystal may well be a semiconductor."], "on_the_method": {"caveats": ["The density of states at the Fermi level, averaged over about 0.1 eV, is 0.10 per eV per atom. Its spin polarisation is 78%, in favour of the majority spin. It isn't a half-metal: the majority spin has a gap of 0.10 eV, but the Fermi level lies 0.05 eV above it. But vdW-DF3-opt2 puts europium's filled 4f states too high, which often closes a gap, and makes what is said of the two spins unreliable."]}}, "run_times": {"this_calculation": ["The learned potential PET-OMat, first guess at the structure, which DFT may not use (8 atoms): 9 s on 4 vCPUs (Intel Xeon).", "VASP, vdW-DF3-opt2 single point, 6 runs (8 atoms, spin-polarised): from 32 s (3×3×3 k-mesh, light settings) to 2.5 min (7×7×7 k-mesh) on 16 vCPUs, summing to 8.5 min.", "VASP, vdW-DF3-opt2 single point, 4 runs (16 atoms, spin-polarised): from 85 s (96 k-points, light settings) to 5.5 min (180 k-points) on 32 vCPUs, summing to 11 min.", "The learned potential PET-OMat, finite-difference Hessian to precondition DFT's relaxation (8 atoms): 9 s on 4 vCPUs (Intel Xeon).", "VASP, vdW-DF3-opt2 relaxation (8 atoms, 75 k-points, spin-polarised, 3 steps): 3.0 min on 16 vCPUs (AMD EPYC).", "VASP, vdW-DF3-opt2 single point with band energies (8 atoms, 360 k-points, bands at 362 k-points, spin-polarised): 8.2 min on 16 vCPUs (AMD EPYC).", "Together these used 11 vCPU-hours."]}}